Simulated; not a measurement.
{"formula": "FeRhCu", "space_group": "P4/nmm", "property": "orbital make-up of the electronic states", "method": {"name": "r²SCAN, with Löwdin's projections of the states", "program": "our DFT code", "known_error": "In our tests on 61 crystals, our DFT code and VASP agreed within 0.05 eV on a centre and 1 point on a share nine times in ten, but another choice of orbitals often changes a share by 10 to 60% of itself, and typically moves a centre by 0.1 eV, or by 0.3 for an early metal's d and 0.7 for a metal's p."}, "notes": ["Our DFT code projects the states on free atoms' orbitals, made orthogonal by Löwdin's method, and our own script averages over energy, so counts and shares are approximate.", "A shell's centre is the mean energy of the middle 80% of its filled states, over all its element's atoms, and its marks are the means around their 10% and 90% points. Its count includes its share of the bonds, so a formally empty shell has one too.", "Energies are from the Fermi level, and states are counted down to −12 eV. A shell may have gaps between its marks, so its centre is a mean and needn't be a level. Weight in a distant band can pull a mark far out, and the centre too.", "Densities of states are of both spins, and are converged to about 5%, except beside narrow peaks and in dips. Those at the Fermi level are averaged over about 0.1 eV, so beside a steep edge they take in its tail.", "The rest of the states lies in shells that aren't named, such as most elements' outer s, or in no orbital, as between the atoms. Most metals' empty p shells aren't projected on, so their neighbours' counts and shares take in part of that weight.", "The remaining notes are on the crystal's structure and ground state.", "r²SCAN puts the magnetic metals Cr, Fe and Co too low in energy beside many of their compounds, so one that has been made can seem unstable, most of all where that element is among its competing phases.", "r²SCAN can give a metal moments that are too large, or that the real one lacks, and can choose the wrong order."], "caution": "The crystal's structure or ground state is in some doubt; see the notes after the results.", "structure": {"origin_choice": 2, "cell": {"a": 2.951, "c": 8.697}, "sites": [["Fe", "2c", 0.25, 0.25, 0.0846], ["Rh", "2c", 0.25, 0.25, 0.7508], ["Cu", "2c", 0.25, 0.25, 0.4274]], "relaxed_in": "r²SCAN", "starting_structure": "a calculated one from the Alexandria database"}, "values": {"filled_shells": {"Fe 3d": {"electrons_per_atom": 6.6, "centre_eV": -3.24, "lower_mark_eV": -5.2, "upper_mark_eV": -1.1}, "Rh 4d": {"electrons_per_atom": 8.4, "centre_eV": -2.78, "lower_mark_eV": -5.1, "upper_mark_eV": -0.8}, "Cu 3d": {"electrons_per_atom": 9.7, "centre_eV": -2.78, "lower_mark_eV": -4.4, "upper_mark_eV": -1.4}}, "states_at_the_fermi_level_per_eV_per_atom": 0.5, "mean_states_per_eV_per_atom_in_ranges_from_the_fermi_level": {"−1.5 to 0 eV": 1.1, "−0.3 to 0 eV": 0.44, "0 to 0.3 eV": 0.53, "0 to 1.5 eV": 0.6}, "shares_at_the_fermi_level_percent": {"Rh 4d": 38, "Fe 3d": 26, "Cu 3d": 11, "the rest": 24}, "states_at_the_fermi_level_per_eV_per_atom_of_its_element": {"Fe 3d": 0.39, "Rh 4d": 0.58, "Cu 3d": 0.17}}, "ground_state": {"method": "r²SCAN", "program": "our DFT code", "energy_above_hull_meV_per_atom": 78, "magnetic_order": "ferromagnetic"}, "notes_on_the_results": {"notes": ["Within 1.5 eV of the Fermi level the density of states, per eV and atom and averaged over about 0.1 eV, is highest (1.82) at the lower end of that range. Within 1.5 eV of the Fermi level it is lowest (0.38) at −0.25 eV.", "The remaining notes are on the crystal's structure and ground state.", "The ground state leaves out spin–orbit coupling, which is strong on Rh, and can change or remove the moments, and with them the order and any gap."]}, "run_times": {"this_property": ["Our DFT code, r²SCAN single point with density of states (6 atoms, 576 k-points, 3,872-point k-mesh for the density of states, spin-polarised): 29 s on 16 vCPUs (AMD EPYC)."]}}